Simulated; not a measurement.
{"formula": "TiNbAuZn", "space_group": "Pmmm", "property": "Mössbauer parameters", "of": {"nucleus": "197Au"}, "method": {"name": "r²SCAN", "program": "dft", "known_error": "Those of linear gold(I) were 11 to 38% too small, and those of square-planar gold(III) up to 1.9 mm/s off, most of all where the measured one is near zero. These runs use the DFT code's usual PAW data, as the ground state did."}, "notes": ["The hyperfine field rests on the calculated magnetic order, leaves out its orbital and dipolar parts, which can be as large, and isn't given as a value. It has hardly been tested at this nucleus, and may be several times off.", "Spin–orbit coupling is left out, which can move the gradients at and beside Au. In our tests it moved some heavy elements' by next to nothing, and Bi's in Bi₂Se₃ by over half.", "The gradients are those of the magnetic state, whose order, uneven filling of the orbitals or slight distortion can give a site a gradient or an asymmetry that the structure's symmetry forbids.", "Where the asymmetry is near 1, the signs and Vzz's axis say little.", "The line was fitted to shifts from −1.47 to +2.45 mm/s, so one outside that range may be further off."], "caution": "The crystal's structure or ground state is in some doubt; see the notes after the results.", "structure": {"cell": {"a": 3.879, "b": 4.078, "c": 4.111}, "sites": [["Ti", "1a", 0, 0, 0], ["Nb", "1f", 0.5, 0.5, 0], ["Au", "1d", 0.5, 0, 0.5], ["Zn", "1g", 0, 0.5, 0.5]], "relaxed_in": "r²SCAN", "starting_structure": "a calculated one from the Alexandria database"}, "values": {"sites": {"Au": {"isomer_shift_mm_per_s": null, "quadrupole_splitting_mm_per_s": -2.52, "Vzz_1e21_V_per_m2": -20.9, "asymmetry": 0.94, "Vzz_axis": "along c", "contact_hyperfine_field_T": null}}}, "ground_state": {"method": "r²SCAN", "program": "dft", "energy_above_hull_meV_per_atom": 85, "magnetic_order": "antiferromagnetic", "kind_of_order_is_decided_in_this_method": false}, "notes_on_the_results": {"notes": ["The parameters are for atoms at rest. Velocities are for the γ ray of 77.3 keV. The splitting has the sign of eQVzz, for the ground level's tabulated quadrupole moment Q of +547 mb (Stone, IAEA, INDC(NDS)-0833, 2021).", "At Au the isomer shift comes out as +4.94 mm/s.", "At Au the calculation gives a contact hyperfine field of zero.", "By Löwdin's projections in the DFT code, Au's d orbitals hold 9.54 electrons, and dxy + dx²−y² − (dxz + dyz)/2 − dz² is +0.06, with z along the axis of Vzz. These counts move charge from anions to cations, so they compare only between sites with like neighbours, and to about 0.03 electron. A positive imbalance makes Vzz more positive, but uneven p orbitals, which aren't counted, often outweigh it.", "The isomer shift is against a source in Pt, from the density at the nucleus by a straight line that is fitted to the measured shifts of 12 sites. It misses those by nearly a fifth of their range, so the shift isn't given as a value.", "The remaining notes are on the crystal's structure and ground state.", "The magnetic order is undecided, since the lowest states are too close to rank with confidence. Only some starts reach its moments, and DFT often gives such a metal moments that the real one lacks, so this one's may not be real."]}, "run_times": {"this_property": ["r²SCAN single point with electric field gradients (8 atoms, 3,072 k-points, spin-polarised): 5.7 min on 16 vCPUs (Intel Xeon).", "r²SCAN single point with electric field gradients on a coarser k-mesh as a check (8 atoms, 1,408 k-points, spin-polarised): 43 s on 16 vCPUs (Intel Xeon).", "r²SCAN single point (8 atoms, 1,536 k-points, spin-polarised): 74 s on 16 vCPUs (AMD EPYC).", "Together these used 2.0 vCPU-hours."]}}